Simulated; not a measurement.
{"formula": "NiP2TeO8", "space_group": "P-1", "property": "orbital make-up of the electronic states", "method": {"name": "r²SCAN+U (U = 2.4 eV on Ni), with Löwdin's projections of the states", "program": "our DFT code", "known_error": "In our tests on eleven compounds of Cr to Ni, VASP's U, which acts on other orbitals than our DFT code's, gave the d states 1 to 9 points more of the valence edge, in one made the lowest empty state another band's, and moved the d states' centre up by up to 0.4 eV and the anion's p down by up to 0.6 in the five where those were compared, while another choice of orbitals often changes a share by 10 to 60% of itself."}, "notes": ["Our DFT code projects the states on free atoms' orbitals, made orthogonal by Löwdin's method, and our own script averages over energy, so counts and shares are approximate.", "A shell's centre is the mean energy of the middle 80% of its filled states, over all its element's atoms, and its marks are the means around their 10% and 90% points. Its count includes its share of the bonds, so a formally empty shell has one too.", "What a shell has below the lowest energy that is counted, as in the 2s bands of N, O and F, is left out, so its count can be short.", "Energies are from the valence-band top, and states are counted down to −12 eV, or −17 for Te 5s. A shell may have gaps between its marks, so its centre is a mean and needn't be a level. Weight in a distant band can pull a mark far out, and the centre too.", "The U lowers the filled states of the shell that it acts on and raises the empty ones, so these figures depend on its size.", "The shares of the highest filled and the lowest empty state are means over any states that are degenerate with them. Those within 0.3 eV can differ, since a flatter band nearby can outweigh that state.", "The rest of the states lies in shells that aren't named, such as most elements' outer s, or in no orbital, as between the atoms. Most metals' empty p shells aren't projected on, so their neighbours' counts and shares take in part of that weight.", "These states are calculated without spin–orbit coupling, which would split Te 5p.", "The remaining notes are on the crystal's structure and ground state.", "In our tests on oxides of divalent Mn or Ni, the gap in r²SCAN with a U was mostly too narrow, by up to 1.8 eV.", "r²SCAN+U can choose the wrong magnetic order, or give one to a crystal that really has none."], "caution": "The crystal's structure or ground state is in some doubt; see the notes after the results.", "structure": {"cell": {"a": 4.858, "b": 6.917, "c": 9.61, "alpha": 88.36, "beta": 84.18, "gamma": 87.67}, "sites": [["Ni", "2i", 0.0946, 0.1938, 0.2727], ["P", "2i", 0.1276, 0.7611, 0.4025], ["P", "2i", 0.3448, 0.7249, 0.9099], ["Te", "2i", 0.4041, 0.2754, 0.8026], ["O", "2i", 0.1425, 0.7654, 0.5569], ["O", "2i", 0.168, 0.2754, 0.6305], ["O", "2i", 0.185, 0.8904, 0.8455], ["O", "2i", 0.2612, 0.9359, 0.3193], ["O", "2i", 0.246, 0.5386, 0.8391], ["O", "2i", 0.2685, 0.6991, 0.0704], ["O", "2i", 0.3332, 0.5948, 0.3348], ["O", "2i", 0.3436, 0.2594, 0.1106]], "relaxed_in": "r²SCAN+U (U = 2.4 eV on Ni)", "starting_structure": "a calculated one from the Alexandria database"}, "values": {"filled_shells": {"Ni 3d": {"electrons_per_atom": 8.1, "centre_eV": -2.53, "lower_mark_eV": -5.1, "upper_mark_eV": -0.6}, "P 3p": {"electrons_per_atom": 1.1, "centre_eV": -5.43, "lower_mark_eV": -7.2, "upper_mark_eV": -2.5}, "Te 5s": {"electrons_per_atom": 1.6, "centre_eV": -8.73, "lower_mark_eV": -12.0, "upper_mark_eV": -0.8}, "Te 5p": {"electrons_per_atom": 1.8, "centre_eV": -5.52, "lower_mark_eV": -8.4, "upper_mark_eV": -1.6}, "O 2p": {"electrons_per_atom": 5.0, "centre_eV": -3.3, "lower_mark_eV": -7.1, "upper_mark_eV": -0.8}}, "shares_within_0.3_eV_of_the_valence_band_top_percent": {"O 2p": 67, "Ni 3d": 24, "Te 5s": 4, "Te 5p": 2, "P 3p": 1, "the rest": 2}, "shares_within_0.3_eV_of_the_conduction_band_bottom_percent": {"Ni 3d": 83, "O 2p": 7, "Te 5p": 4, "P 3p": 1, "the rest": 5}, "shares_of_the_highest_filled_state_percent": {"O 2p": 73, "Ni 3d": 13, "Te 5s": 8, "Te 5p": 4, "the rest": 2}, "shares_of_the_lowest_empty_state_percent": {"Ni 3d": 82, "O 2p": 5, "Te 5p": 5, "P 3p": 1, "the rest": 6}}, "ground_state": {"method": "r²SCAN+U", "program": "our DFT code", "energy_above_hull_meV_per_atom": 57, "magnetic_order": "antiferromagnetic", "kind_of_order_is_decided_in_this_method": false}, "notes_on_the_results": {"notes": ["The remaining notes are on the crystal's structure and ground state.", "The magnetic order is undecided, since the lowest states are too close to rank with confidence."]}, "run_times": {"this_property": ["Our DFT code, r²SCAN+U single point with density of states (24 atoms, 60 k-points, 576-point k-mesh for the density of states, spin-polarised): 4.4 min on 16 vCPUs (AMD EPYC)."]}}